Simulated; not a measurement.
{"formula": "GaSiSe", "space_group": "R-3m", "property": "dielectric response", "method": {"name": "r²SCAN perturbation theory for the field, and r²SCAN+rVV10 finite displacements for the vibrations, at 0 K", "program": "dft", "known_error": "In our tests against measurements, in r²SCAN, electronic permittivities of main-group and closed-shell compounds were typically 4% too high (65 crystals), and static ones under 20 were 4% off (85, mostly measured at room temperature)."}, "notes": ["In our tests on crystals that have gaps under 1.5 eV and no Pb or Bi, the electronic permittivity was up to 40% off.", "The indices and the reflectance, at normal incidence, hold well below the gap and above the vibrations, and the polarisability is by Clausius and Mossotti's relation. A single permittivity is a mean over directions, and the single index and the reflectance follow from the mean electronic permittivity. The principal indices are listed lowest first, and the birefringence is their spread.", "Tensors have x along a and y in the plane of a and b, and a Born tensor is that of the atom at its site's listed position, with a row for each direction of the field.", "The listed frequencies are harmonic, at Γ and transverse, with each degenerate set given once. Stability away from Γ wasn't calculated.", "The remaining notes are on the crystal's structure and ground state.", "The gap in r²SCAN+rVV10 is typically 20 to 30% too narrow, by our tests."], "caution": "Some of these results are doubtful; see the notes after them.", "values": {"static_permittivity": 9.83, "electronic_permittivity": 8.0, "ionic_permittivity": 1.83, "refractive_index": 2.83, "principal_refractive_indices": [2.614, 2.93, 2.93], "birefringence": 0.316, "reflectance_below_the_gap": 0.228, "electronic_polarisability_Å3_per_formula_unit": 11.6, "static_permittivity_tensor": [[11.2, 0, 0], [0, 11.2, 0], [0, 0, 7.18]], "electronic_permittivity_tensor": [[8.59, 0, 0], [0, 8.59, 0], [0, 0, 6.83]], "born_charges_e": [{"site": "Ga", "mean": 2.02, "tensor": [[2.4, 0, 0], [0, 2.4, 0], [0, 0, 1.24]]}, {"site": "Si", "mean": -0.14, "tensor": [[-0.06, 0, 0], [0, -0.06, 0], [0, 0, -0.3]]}, {"site": "Se", "mean": -1.88, "tensor": [[-2.34, 0, 0], [0, -2.34, 0], [0, 0, -0.94]]}], "infrared_active_frequencies_cm-1": [96, 206, 207, 342], "permittivity_that_each_adds": [0.01, 1.7, 0.07, 0.05], "other_optical_frequencies_cm-1": [50, 101, 206, 259, 463, 514], "highest_polar_longitudinal_frequency_cm-1": 346}, "structure": {"cell": {"a": 3.801, "c": 33.32}, "sites": [["Ga", "6c", 0, 0, 0.2503], ["Si", "6c", 0, 0, 0.1785], ["Se", "6c", 0, 0, 0.3825]], "relaxed_in": "r²SCAN+rVV10", "starting_structure": "a calculated one, made by putting other elements into a structure from the Materials Project or the Crystallography Open Database and relaxing it with the learned potential PET-OMat"}, "ground_state": {"method": "r²SCAN+rVV10", "program": "dft", "energy_above_hull_meV_per_atom": 4, "magnetic_order": "none"}, "notes_on_the_results": {"notes": ["The least direct gap is only 1.15 eV in r²SCAN+rVV10, whose gaps are usually too narrow, so the electronic permittivity and the figures that grow with it may be too large. In our tests r²SCAN's ε∞ was 7% above measurement in GaAs, but 29% in Cu₂O, whose band edge has d states.", "Of the 1.83 that the ions add to the mean permittivity, 1.70 comes from the vibration at 206 cm⁻¹ (kinetic energy 53% Ga and 47% Se). The polar vibrations' mean frequency, weighted by what each adds and taken over inverse squares, is 207 cm⁻¹.", "The lowest optical vibration's kinetic energy is 53% Se and 47% Ga, and the highest one's 100% Si.", "The structure's symmetry forbids piezoelectricity."]}, "run_times": {"this_property": ["r²SCAN+rVV10 finite-difference Γ-point phonons with their ground state (6 atoms, 169 k-points): 15 s on 16 vCPUs (AMD EPYC).", "r²SCAN DFPT permittivity and Born charges with their ground state (6 atoms, 169 k-points, 392-point k-mesh for the density and further k-points of its own for the field's response): 29 s on 16 vCPUs (AMD EPYC).", "Together these used 12 vCPU-minutes."]}}